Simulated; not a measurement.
{"formula": "La3Sc2Se7", "space_group": "C2/m", "property": "electric field gradients and quadrupole couplings", "method": {"name": "r²SCAN+rVV10", "program": "dft", "known_error": "In our tests on 74 crystals, 83 quadrupole couplings of various elements lay typically 10% from the measured ones, and within 25% four times in five, though small ones can be far off."}, "notes": ["The gradients are for atoms at rest. Vzz is the tensor's principal value of largest size. A coupling is the size of eQVzz/h, for the isotope's tabulated quadrupole moment Q (Stone, IAEA, INDC(NDS)-0833, 2021). A site's number counts its element's sites in the structure's order."], "caution": "Some of these results are doubtful; see the notes after them.", "structure": {"cell": {"a": 13.148, "b": 4.06, "c": 12.274, "beta": 106.1}, "sites": [["La", "2a", 0, 0, 0], ["La", "4i", 0.3084, 0, 0.216], ["Sc", "4i", 0.1122, 0, 0.4344], ["Se", "2d", 0, 0.5, 0.5], ["Se", "4i", 0.0222, 0, 0.7687], ["Se", "4i", 0.2687, 0, 0.6307], ["Se", "4i", 0.332, 0, 0.9407]], "relaxed_in": "r²SCAN+rVV10", "starting_structure": "a calculated one, made by putting other elements into a structure from the Materials Project or the Crystallography Open Database and relaxing it with the learned potential PET-OMat"}, "values": {"sites": {"La1": {"Vzz_1e21_V_per_m2": -1.68, "asymmetry": 0.96, "isotope": "139La", "quadrupole_coupling_size_MHz": 8.37, "highest_NQR_line_MHz": 1.62}, "La2": {"Vzz_1e21_V_per_m2": -9.14, "asymmetry": 0.98, "isotope": "139La", "quadrupole_coupling_size_MHz": 45.5, "highest_NQR_line_MHz": 8.75}, "Sc": {"Vzz_1e21_V_per_m2": -2.08, "asymmetry": 0.01, "Vzz_axis": "towards a neighbouring Se", "isotope": "45Sc", "quadrupole_coupling_size_MHz": 11.1, "highest_NQR_line_MHz": 2.37}, "Se1": {"Vzz_1e21_V_per_m2": -3.61, "asymmetry": 0.91}, "Se2": {"Vzz_1e21_V_per_m2": 3.63, "asymmetry": 0.33}, "Se3": {"Vzz_1e21_V_per_m2": -5.73, "asymmetry": 0.25}, "Se4": {"Vzz_1e21_V_per_m2": 3.99, "asymmetry": 0.52}}}, "ground_state": {"method": "r²SCAN+rVV10", "program": "dft", "energy_above_hull_meV_per_atom": 37, "magnetic_order": "none"}, "notes_on_the_results": {"notes": ["At La1, La2, Se1, Se2, Se3 and Se4, a coarser mesh of k-points may change the gradient by up to a quarter, or by 0.04 × 10²¹ V/m² where it is small.", "Where the asymmetry is near 1, Vzz's sign and axis say little."]}, "run_times": {"this_property": ["r²SCAN+rVV10 single point with electric field gradients, 2 runs (12 atoms): 18 s (288 k-points) and 41 s (750 k-points) on 16 vCPUs (AMD EPYC)."]}}